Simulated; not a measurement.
{"formula": "Rb3Y3HfSe8", "space_group": "R-3m", "property": "refractive index and optical absorption", "method": {"name": "r²SCAN+rVV10 by independent particles, moved to HSE06's gap, without excitons, local fields, phonons or spin–orbit coupling", "program": "dft", "known_error": "In our tests on 54 crystals with direct gaps over 1.2 eV, it missed the refractive index measured below the gap by 3% on average, while Abbe numbers were about a quarter too high, and absorption near the edge was often only half the measured."}, "notes": ["The onsets share the error of HSE06's gap. In our tests on 150 semiconductors to which it gave 1 to 4 eV, HSE06 missed the measured gap by 0.3 eV on average, and was up to about 1 eV too narrow in ionic ones.", "The remaining notes are on the crystal's structure and ground state.", "The gap in r²SCAN+rVV10 is typically 20 to 30% too narrow, by our tests.", "With spin–orbit coupling a gap in r²SCAN+rVV10 is usually too narrow, so it needn't be nearer the real one than the gap without."], "caution": "Some of these results are doubtful; see the notes after them.", "values": {"refractive_index_at_long_wavelengths": 2.31, "electronic_permittivity": 5.32, "refractive_index_at_589_nm": 2.49, "refractive_index_at_589_nm_by_polarisation": {"across c": 2.56, "along c": 2.33}, "birefringence_at_long_wavelengths": 0.155, "birefringence_at_589_nm": 0.234, "abbe_number": null, "onset_of_direct_absorption_at_1_per_μm_eV": 2.76, "onset_above_band_gap_eV": 0.41, "onset_of_direct_absorption_at_10_per_μm_eV": 3.34, "direct_absorption_at_589_nm_per_μm": 0, "efficiency_of_an_ideal_solar_cell_0.5_μm_thick_by_direct_absorption_percent": 7.8}, "structure": {"cell": {"a": 8.183, "c": 24.142}, "sites": [["Rb", "9d", 0.5, 0, 0.5], ["Y", "9e", 0.5, 0, 0], ["Hf", "3a", 0, 0, 0], ["Se", "6c", 0, 0, 0.2675], ["Se", "18h", 0.1581, 0.8419, 0.0633]], "relaxed_in": "r²SCAN+rVV10", "starting_structure": "a calculated one from the Alexandria database"}, "ground_state": {"method": "r²SCAN+rVV10", "program": "dft", "energy_above_hull_meV_per_atom": 7, "magnetic_order": "none"}, "notes_on_the_results": {"notes": ["Every transition is moved up by 0.47 eV, which makes the least direct gap 2.35 eV, as in HSE06. That is also its band gap.", "The transition across r²SCAN+rVV10's least direct gap, at Γ, is weak: its Kane energy 2|p|²/m is 0.06 eV, as a mean over polarisations (0.09 across c and 0.00 along c). That is summed over the 2 transitions within about 0.03 eV of the lowest. The first transition at that point whose mean Kane energy is 1 eV or more lies 0.90 eV higher.", "Direct absorption that is under 1 per μm, but can still matter in a thick piece, begins at the least direct gap of 2.35 eV.", "Some polarisation reaches 1 per μm at 2.67 eV, and at 3.26 eV all of them do, a spread of 0.59 eV. By axis, it is first reached at 2.67 eV across c and 3.26 eV along c.", "Up to 9 eV, the mean ε₂, smoothed by 0.1 eV, has peaks of 8.2 at 3.7 eV, 4.4 at 4.8 eV, 7.3 at 6.4 eV and 7.1 at 7.1 eV.", "The mean index rises by 0.1897 from 656 to 486 nm, for an Abbe number of 7.8, which doesn't count, since the crystal absorbs at or near those wavelengths.", "Sunlight (AM1.5G) offers 8.2 mA/cm² above the band gap of 2.35 eV, of which a film 500 nm thick on a mirror, with no reflection at its front, absorbs 4.2. With only the radiative loss of a perfect absorber with that gap, a film's efficiency would be 7.8%.", "Spin–orbit coupling, which is left out, narrows the least direct gap by 0.17 eV, and may move the onsets by as much."]}, "run_times": {"this_property": ["HSE06 single point with band energies (15 atoms, 25 k-points, bands at 2 k-points): 32 s on 16 vCPUs (Intel Xeon).", "r²SCAN+rVV10 single point with independent-particle optics (15 atoms, 50 k-points, 209 bands, k·p interpolation between the k-points): 2.9 min on 4 vCPUs (Intel Xeon).", "r²SCAN+rVV10 single point with independent-particle optics (15 atoms, 50 k-points, 1 k-point for the optics, 49 empty bands): 58 s on 4 vCPUs (Intel Xeon).", "Together these used 24 vCPU-minutes."]}}